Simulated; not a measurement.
{"formula": "RbGa(NH2)4", "space_group": "P4/n", "property": "spin–orbit splittings at the band edges", "method": {"name": "r²SCAN with spin–orbit coupling", "program": "dft", "known_error": "In our tests on 11 semiconductors with no atom heavier than tellurium, r²SCAN's split-off energies were typically 5% under the measured ones (in Carrier and Wei, arXiv:cond-mat/0403409), while its gaps are usually too narrow, and its spin splittings have had only one test against measurement (Sakano et al., arXiv:1205.3005)."}, "notes": ["The bands, and so the gap, were made self-consistent with spin–orbit coupling, with no atom moved.", "The crystal has an inversion, which with time reversal keeps every level twofold, so no band's spins are split.", "Coordinates of k are in the reciprocal axes of the conventional cell.", "The remaining notes are on the crystal's structure and ground state.", "The gap in r²SCAN+rVV10 is typically 20 to 30% too narrow, by our tests."], "caution": "The crystal's structure or ground state is in some doubt; see the notes after the results.", "values": {"r²SCAN_gap_without_the_coupling_eV": 4.03, "r²SCAN_gap_with_the_coupling_eV": 4.03, "valence_top_at": "near k = (0.17, 0.25, 0)", "conduction_bottom_at": "Γ", "valence_spin_splitting_meV": 0, "valence_spin_splitting_coefficient_α_eV_Å": 0, "conduction_spin_splitting_meV": 0, "conduction_spin_splitting_coefficient_α_eV_Å": 0}, "structure": {"origin_choice": 2, "cell": {"a": 7.375, "c": 4.807}, "sites": [["Rb", "2c", 0.25, 0.25, 0.3201], ["Ga", "2a", 0.25, 0.75, 0], ["N", "8g", 0.0644, 0.6709, 0.2514], ["H", "8g", 0.0363, 0.4124, 0.817], ["H", "8g", 0.111, 0.8824, 0.5757]], "relaxed_in": "r²SCAN+rVV10", "starting_structure": "a guess, made by putting other elements into another crystal's structure, and relaxing or resizing it with learned potentials"}, "ground_state": {"method": "r²SCAN+rVV10", "program": "dft", "energy_above_hull_meV_per_atom": 0, "magnetic_order": "none"}, "notes_on_the_results": {"notes": ["Without the coupling, neither edge is a threefold level that lies clear of the other bands, so no split-off energy is given.", "The remaining notes are on the crystal's structure and ground state.", "The crystal's relaxation moved far from the starting structure."]}, "run_times": {"this_property": ["r²SCAN single point (28 atoms, 45 k-points): 6 s on 4 vCPUs (AMD EPYC).", "r²SCAN single point (28 atoms, 144 k-points): 4 s on 16 vCPUs (AMD EPYC).", "r²SCAN single point with band energies (28 atoms, 45 k-points, bands at 37 k-points): 5 s on 16 vCPUs (AMD EPYC).", "r²SCAN single point with band energies (28 atoms, 45 k-points, bands at 16 k-points): 9 s on 4 vCPUs (Intel Xeon).", "r²SCAN+SOC single point with band energies (28 atoms, 45 k-points, with a search for the band edges over many further k-points): 7 s on 16 vCPUs (AMD EPYC).", "Together these used 5.3 vCPU-minutes."]}}